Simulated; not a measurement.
{"formula": "K2Li14Zr3O14", "space_group": "Immm", "property": "Bader charges", "method": {"name": "r²SCAN, with Bader's analysis of the density", "program": "our DFT code", "known_error": "In our tests on over 100 crystals, our DFT code's and VASP's mean charges of an element differed by 0.01 e in the median, and by about 0.3 e at most, in perchlorates, where our DFT code's match a calculation with all the electrons."}, "notes": ["Sites are numbered by element in the order of the structure's list, and are given only where an element's atoms differ by 0.05 e or more.", "A Bader charge is not an oxidation state: in a salt it's usually smaller, and in an alloy it also counts how the atoms share the space.", "Our own script averages the atoms' charges, and gives any maximum of the density on a bond between two like atoms of a non-metal or metalloid to those atoms.", "The remaining notes are on the crystal's structure and ground state.", "The gap in r²SCAN is typically 20 to 30% too narrow, by our tests."], "structure": {"cell": {"a": 7.25, "b": 7.773, "c": 12.468}, "sites": [["K", "4e", 0.2623, 0, 0], ["Li", "4g", 0, 0.3458, 0], ["Li", "8l", 0, 0.3581, 0.2706], ["Li", "16o", 0.2274, 0.3411, 0.1354], ["Zr", "2c", 0.5, 0.5, 0], ["Zr", "4i", 0, 0, 0.2277], ["O", "4f", 0.2121, 0.5, 0], ["O", "8l", 0, 0.1799, 0.3721], ["O", "8l", 0, 0.2093, 0.129], ["O", "8m", 0.2863, 0, 0.2453]], "relaxed_in": "r²SCAN", "starting_structure": "a measured one from the Crystallography Open Database"}, "values": {"mean_charges_e": {"K": 0.84, "Li": 0.88, "Zr": 2.59, "O": -1.55}, "charges_of_unlike_sites_e": {"O1": -1.59, "O2": -1.53, "O3": -1.54, "O4": -1.57}, "mean_basin_volumes_Å3": {"K": 20.4, "Li": 2.9, "Zr": 10.1, "O": 17.1}}, "ground_state": {"method": "r²SCAN", "program": "our DFT code", "energy_above_hull_meV_per_atom": 0, "magnetic_order": "none"}, "run_times": {"this_property": ["Our DFT code, r²SCAN single point with Bader charges (33 atoms, 5×5×5 k-mesh): 12 s on 16 vCPUs (AMD EPYC)."]}}